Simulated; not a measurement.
{"formula": "ZrC", "space_group": "Fm-3m", "property": "a first look at the mean thermal expansion and, from orthorhombic up, each axis's", "method": {"name": "quasi-harmonic phonons in a learned potential, starting from the crystal as relaxed in r²SCAN", "program": "the learned potential PET-OMAD", "settings": {"potential": "PET-OMAD"}, "run_in": "PET-OMAD", "by_quantity": ["bulk modulus: PET-OMAD, Reuss's bound at 300 K, on a structure that the potential relaxed and DFT didn't", "Grüneisen parameter, linear thermal expansion: PET-OMAD, quasi-harmonic to first order, on a structure that the potential relaxed and DFT didn't, at 300 K", "heat capacity: PET-OMAD, quasi-harmonic to first order, at constant pressure, on a structure that the potential relaxed and DFT didn't, at 300 K", "mean linear thermal expansion: PET-OMAD, quasi-harmonic to first order, on a structure that the potential relaxed and DFT didn't"], "in_general": "The potential, not DFT, relaxes the crystal, whose phonons are calculated with it pulled and pushed. Grüneisen's relation gives the expansion, at the volume of 0 K. A potential's phonons can change erratically with strain. Which axis expands most is often wrong. The potential gives the forces and stresses. Our own scripts relax the crystal and take its compliance and force constants by finite differences, phonopy interpolates those, and the scripts sum over the modes.", "caveats": ["This first-order formula was chosen here over the full quasi-harmonic one because it matched measured expansions better, and this crystal may have been among those compared."]}, "structure": {"cell": {"a": 4.711}, "sites": [["Zr", "4a", 0, 0, 0], ["C", "4b", 0.5, 0.5, 0.5]], "relaxed_in": "r²SCAN", "starting_structure": "a measured one from the Crystallography Open Database"}, "values": {"mean_linear_thermal_expansion_at_300_K_by_a_learned_potential_in_10⁻⁶/K": 6.0, "mean_linear_thermal_expansion_from_300_to_1000_K_by_a_learned_potential_in_10⁻⁶/K": 7.1, "mean_Grüneisen_parameter_at_300_K_by_a_learned_potential": 1.61, "thermal_pressure_coefficient_at_300_K_by_a_learned_potential_in_MPa/K": 3.99, "Reuss_bulk_modulus_at_300_K_by_a_learned_potential_in_GPa": "220.7 (and 221.7 at 0 K without vibrations)", "heat_capacity_at_constant_pressure_at_300_K_by_a_learned_potential_in_J/(K·mol_of_atoms)": 19.3, "thermal_expansion_along_a_at_300_K_by_a_learned_potential_in_10⁻⁶/K": 6.0, "thermal_expansion_along_b_at_300_K_by_a_learned_potential_in_10⁻⁶/K": 6.0, "thermal_expansion_along_c_at_300_K_by_a_learned_potential_in_10⁻⁶/K": 6.0}, "notes_on_the_results": {"notes": ["Thermal expansion, quasi-harmonic to first order, in the learned potential PET-OMAD, which learned PBEsol. The potential itself relaxed the crystal, to 12.72 Å³ per atom, and every value here is for that structure, which DFT didn't relax. The phonons are on a dense mesh, with the crystal pulled and pushed a little. It leaves out electrons, spins, defects, melting and other changes of phase, and any anharmonicity beyond the modes' shift with strain.", "At 300 K the mean linear coefficient is 6.0 × 10⁻⁶/K. The mean coefficient is 2.3 at 100 K, 4.8 at 200 K, 6.6 at 400 K, 7.0 at 500 K, 7.3 at 700 K, 7.5 at 1000 K and 7.6 at 1300 K, and averages 7.1 from 300 to 1000 K. The modes and the stiffness are kept as at 0 K, so a real crystal's coefficient usually rises further when hot.", "At 300 K the coefficient is the mean Grüneisen parameter, 1.61, times the heat capacity, 2.48 J/(K cm³), over three times the bulk modulus, 221.0 GPa by Reuss's bound, all at the volume that zero-point motion gives at 0 K. The first two multiply to the thermal pressure coefficient, by which the pressure rises at fixed volume: 3.99 MPa/K.", "The lower half of the modes, at 202 cm⁻¹ on average and with 98% of their kinetic energy on Zr, have a Grüneisen parameter of 1.70, and add 3.8 × 10⁻⁶/K to the mean coefficient. For the upper half (519 cm⁻¹, 98% on C) those are 1.48 and 2.2.", "Zero-point motion changes the static crystal's volume by +0.57%, and warming to 300 K by a further +0.30%. That takes the bulk modulus from the static crystal's 221.7 GPa to 220.7. The heat capacity at 300 K is 19.1 J/(K·mol of atoms) at constant volume, and 19.3 at constant pressure."]}, "run_times": {"this_calculation": ["The learned potential PET-OMAD, relaxation (2 atoms): 10 s on 4 vCPUs (AMD EPYC).", "The learned potential PET-OMAD, relaxation, and quasi-harmonic phonons in supercells (2-atom unit cell): 31 s on 4 vCPUs (AMD EPYC).", "Together these used 2.7 vCPU-minutes."]}}